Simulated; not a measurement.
{"formula": "Ag2Ga2TeS3", "space_group": "C2", "property": "Seebeck coefficient against doping and temperature", "of": {"carriers": "electrons"}, "method": {"name": "Boltzmann equation at a constant relaxation time, on HSE06's bands with spin–orbit coupling, as our own script fitted them to its levels and r²SCAN's", "program": "The DFT code and BoltzTraP2 26.3.1"}, "notes": ["BoltzTraP2 interpolated the bands from 381 k-points that symmetry leaves distinct, and misses further points near the edges by about 1 meV.", "Each mass is that of one parabolic band with as many electrons and the same conductivity or Seebeck coefficient.", "The values without an axis are for grains of all orientations side by side. In so low a symmetry the axes are the conductivity's principal ones, which are found anew at each doping and temperature.", "While one sign of carrier conducts, the coefficient depends on how the relaxation time changes with energy, and not on its length. The second set of values has scattering in proportion to the density of states, which in doped crystals missed measurements by more, nearly always falling short, and sometimes had the wrong sign.", "The highest power factor is sought among the dopings of 10¹⁷ to 10²¹ per cm³ that give the coefficient the carriers' own sign, and leave the Fermi level within 0.5 eV of the gap.", "Doping only moves the Fermi level in the static crystal's bands, which is crude at 10²¹ per cm³. Phonon drag and polarons are left out, and whether the crystal can be so doped or so heated isn't calculated.", "The remaining notes are on the crystal's structure and ground state.", "r²SCAN puts Cu's and Ag's filled d levels too high, so such a compound's gap is typically 0.6 to 1.1 eV too narrow, and can close."], "caution": "Some of these results are doubtful; see the notes after them.", "structure": {"cell": {"a": 12.124, "b": 5.797, "c": 6.044, "beta": 117.53}, "sites": [["Ag", "4c", 0.143, 0, 0.8735], ["Ga", "4c", 0.1292, 0.4557, 0.3928], ["Te", "2a", 0, 0.703, 0], ["S", "2b", 0, 0.2462, 0.5], ["S", "4c", 0.2492, 0.7123, 0.7033]], "relaxed_in": "r²SCAN", "starting_structure": "a calculated one, made by putting other elements into a structure from the Materials Project or the Crystallography Open Database and relaxing it with the learned potential PET-OMat"}, "values": {"net_doping_per_cm3": [1e+18, 1e+19, 1e+20, 1e+21], "seebeck_coefficient_microvolt_per_K": {"300 K": [-268, -103, -27, null], "600 K": [-358, -174, -54, null], "900 K": [-414, -223, -81, null]}, "seebeck_coefficient_with_scattering_by_density_of_states_microvolt_per_K": {"300 K": [-219, -67, -8, null], "600 K": [-304, -124, -19, null], "900 K": [-355, -167, -32, null]}, "seebeck_coefficient_by_axis_microvolt_per_K": {"best conducting": {"300 K": [-267, -102, -27, null], "600 K": [-357, -173, -54, null], "900 K": [-413, -223, -80, null]}, "second": {"300 K": [-267, -102, -27, null], "600 K": [-357, -173, -54, null], "900 K": [-413, -223, -80, null]}, "third": {"300 K": [-269, -104, -28, null], "600 K": [-359, -175, -55, null], "900 K": [-415, -225, -81, null]}}, "conductivity_over_relaxation_time_1e18_per_ohm_m_s": {"300 K": [0.16, 1.5, 11, null], "600 K": [0.15, 1.4, 11, null], "900 K": [0.14, 1.3, 11, null]}, "conductivity_over_relaxation_time_by_axis_1e18_per_ohm_m_s": {"best conducting": {"300 K": [0.17, 1.6, 12, null], "600 K": [0.16, 1.5, 12, null], "900 K": [0.15, 1.4, 11, null]}, "second": {"300 K": [0.16, 1.5, 11, null], "600 K": [0.15, 1.4, 11, null], "900 K": [0.14, 1.3, 11, null]}, "third": {"300 K": [0.15, 1.4, 11, null], "600 K": [0.14, 1.3, 11, null], "900 K": [0.13, 1.3, 10, null]}}, "fermi_level_above_the_conduction_band_bottom_eV": {"300 K": [-0.01, 0.09, 0.38, null], "600 K": [-0.08, 0.06, 0.37, null], "900 K": [-0.18, 0.02, 0.36, null]}, "conductivity_mass_in_electron_masses": {"300 K": [0.18, 0.19, 0.25, null], "600 K": [0.19, 0.2, 0.25, null], "900 K": [0.2, 0.21, 0.26, null]}, "seebeck_mass_in_electron_masses": {"300 K": [0.17, 0.17, 0.2, null], "600 K": [0.17, 0.18, 0.2, null], "900 K": [0.18, 0.18, 0.2, null]}, "highest_power_factor_over_relaxation_time_1e10_W_per_m_K2_s": {"300 K": 1.6, "600 K": 4.5, "900 K": 7.9}, "doping_at_that_power_factor_per_cm3": {"300 K": 6e+18, "600 K": 2e+19, "900 K": 3e+19}, "seebeck_coefficient_at_that_power_factor_microvolt_per_K": {"300 K": -130, "600 K": -135, "900 K": -136}, "gap_of_these_bands_eV": 1.87}, "ground_state": {"method": "r²SCAN", "program": "dft", "energy_above_hull_meV_per_atom": 25, "magnetic_order": "none"}, "notes_on_the_results": {"notes": ["The bands are r²SCAN's, corrected by a fit to HSE06's own levels at 41 k-points. Near the edges the fit misses a point that is left out of it by about 4 meV, on average.", "The bands have a gap of 1.87 eV, against a gap of 1.30 eV in r²SCAN with spin–orbit coupling.", "Within 0.3 eV of their bottom, the conduction bands have minima at Γ (one valley).", "A null Seebeck coefficient at one doping is where the Fermi level would lie over 0.5 eV beyond the gap, which wasn't calculated."], "on_the_method": {"known_error": "In our only tests with gaps over 1 eV in r²SCAN, on three oxides and TiCoSb, whose gaps reach 2.2 eV, it fell short of all 14 measured coefficients, typically by a third."}}, "run_times": {"this_property": ["r²SCAN+SOC single point with band energies, 8 runs (8 atoms, 60 k-points): from 13 s (bands at 10 k-points) to 41 s (bands at 85 k-points) on 16 vCPUs (AMD EPYC), summing to 3.5 min.", "Gaussian-process model of a hybrid's correction to the bands, 3 runs: 2 s each on 4 vCPUs (AMD EPYC), summing to 6 s.", "HSE06+SOC single point with band energies, 2 runs (8 atoms, 3×3×3 k-mesh, light settings): 2.5 min (bands at 13 k-points) and 3.9 min (bands at 18 k-points) on 16 vCPUs (AMD EPYC).", "BoltzTraP2, band interpolation and Boltzmann transport (8 atoms, 8 bands, 381 irreducible k-points): 14 s on 4 vCPUs (AMD EPYC).", "BoltzTraP2, band interpolation and search for valleys (8 atoms, 8 bands, 381 irreducible k-points): 12 s on 4 vCPUs (AMD EPYC).", "Together these used 2.7 vCPU-hours."]}}